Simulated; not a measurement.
{"formula": "Y2CoAuC", "space_group": "P4/mmm", "property": "magnetic moments under pressure", "method": {"name": "r²SCAN, from cells of slightly less and more volume with the shape and atoms relaxed, at 0 K", "program": "dft", "known_error": "In our tests of r²SCAN on three strongly magnetic metals, the net moment's fall with pressure was within 12% of the measured one in two of them, but three times too small in YFe₂, and in 29 crystals whose d ln m/d ln V was 1 or more, another meta-GGA found no magnetic order in half, and typically differed by a factor of two in the rest."}, "notes": ["The values leave out spin–orbit coupling.", "The remaining notes are on the crystal's structure and ground state.", "r²SCAN can give a metal moments that are too large, or that the real one lacks, and can choose the wrong order."], "values": {"log_moment_slope_with_log_volume": 2.77, "hydrostatic_bulk_modulus_GPa": 114}, "structure": {"cell": {"a": 5.004, "c": 3.631}, "sites": [["Y", "2e", 0, 0.5, 0.5], ["Co", "1a", 0, 0, 0], ["Au", "1c", 0.5, 0.5, 0], ["C", "1b", 0, 0, 0.5]], "relaxed_in": "r²SCAN", "starting_structure": "a calculated one from the Open Quantum Materials Database"}, "ground_state": {"method": "r²SCAN", "program": "dft", "energy_above_hull_meV_per_atom": 0, "magnetic_order": "antiferromagnetic"}, "notes_on_the_results": {"notes": ["With 2% less and more volume (steps of 0.02 in ln V), and the shape and atoms relaxed, in the same magnetic order, the pressure changes by +2.38 and −2.18 GPa, which is a bulk modulus of 114 GPa. Each 1% of volume changes a by 0.37% and c by 0.26%.", "The integral of the spin density's size, which is 0.29 μB per atom, changes by −5.67% when squeezed and by +5.40% when stretched, so d ln m/d ln V is 2.77."]}, "run_times": {"this_property": ["r²SCAN relaxation in a fixed cell, 5 runs (10 atoms, 490 k-points, spin-polarised, 1 step): 11 to 14 s each on 16 vCPUs, summing to 63 s."]}}